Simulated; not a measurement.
{"formula": "PdTe2", "space_group": "P-3m1", "property": "phonon spectrum", "method": {"name": "harmonic phonons by finite displacements in r²SCAN+rVV10", "program": "The DFT code for the forces and phonopy 4.13 for the interpolation, with our own scripts for the force constants and sums", "known_error": "In our tests on crystals that r²SCAN makes metals without moments, the entropy at 298 K was typically 2% from the measured one and at worst 13% too low (13 crystals), the highest optical frequency at Γ, without any longitudinal shift, typically 4% and at worst 14% (14), and the zone's boundary wasn't tested."}, "notes": ["The force constants are from frozen waves at 4 distinct wavevectors, on a superlattice that is at least 8 Å across.", "The electrons are smeared by 0.15 eV, which weakens any anomaly that comes from the Fermi surface.", "The sums over the modes are given whether or not the crystal survives to each temperature, and leave out anharmonicity, thermal expansion and the electrons' part.", "The k-points can move a metal's low modes far: in our tests a denser mesh raised one by half in one metal, and made a large imaginary one real in another.", "An instability that the Fermi surface causes between the calculated wavevectors could be missed, as could a weak one to a uniform strain.", "The Debye temperature is that of a Debye spectrum with the same mean frequency, and can lie far from the usual one, which rests on the sound waves.", "The values leave out spin–orbit coupling."], "caution": "Some of these results are doubtful; see the notes after them.", "structure": {"cell": {"a": 4.052, "c": 5.162}, "sites": [["Pd", "1a", 0, 0, 0], ["Te", "2d", "1/3", "2/3", 0.2658]], "relaxed_in": "r²SCAN+rVV10", "starting_structure": "a measured one from the Crystallography Open Database"}, "values": {"has_imaginary_modes": false, "highest_frequency_cm-1": 182, "optical_frequencies_at_gamma_cm-1": [77, 77, 133, 174, 181, 181], "frequencies_at_zone_boundary_cm-1": {"A": [42, 42, 69, 106, 106, 130, 174, 182, 182], "L": [60, 64, 73, 91, 122, 135, 164, 175, 177], "M": [79, 85, 86, 102, 104, 132, 166, 172, 178]}, "dispersion_cm-1": {"(ζ, 0, 0)": {"ζ = 0": [0, 0, 0, 77, 77, 133, 174, 181, 181], "ζ = 1/8*": [6, 25, 41, 84, 89, 130, 172, 181, 181], "ζ = 1/4*": [37, 49, 75, 96, 105, 125, 167, 178, 179], "ζ = 3/8*": [64, 70, 92, 102, 108, 127, 166, 174, 178], "ζ = 1/2": [79, 85, 86, 102, 104, 132, 166, 172, 178]}, "(ζ, ζ, 0)": {"ζ = 0": [0, 0, 0, 77, 77, 133, 174, 181, 181], "ζ = 1/6*": [44, 60, 79, 104, 106, 124, 166, 177, 179], "ζ = 1/4*": [73, 85, 92, 101, 110, 128, 164, 174, 178], "ζ = 1/3*": [88, 92, 92, 104, 104, 130, 164, 175, 175], "ζ = 1/2": [79, 85, 86, 102, 104, 132, 166, 172, 178]}, "(0, 0, ζ)": {"ζ = 0": [0, 0, 0, 77, 77, 133, 174, 181, 181], "ζ = 1/8*": [15, 15, 25, 82, 82, 132, 174, 182, 182], "ζ = 1/4*": [29, 29, 47, 92, 92, 132, 174, 182, 182], "ζ = 3/8*": [39, 39, 63, 102, 102, 130, 174, 182, 182], "ζ = 1/2": [42, 42, 69, 106, 106, 130, 174, 182, 182]}}, "density_of_states": {"bin_width_cm-1": 10, "percent_of_modes": [0, 0, 1, 2, 4, 5, 6, 5, 8, 11, 9, 5, 9, 3, 0, 0, 10, 20, 4]}, "mean_frequency_cm-1": 118, "mean_frequency_by_element_cm-1": {"Pd": 145, "Te": 104}, "debye_temperature_of_the_mean_frequency_K": 225, "widest_gap_cm-1": 28, "branch_groups": [{"branches": 6, "range_cm-1": [0, 135], "kinetic_energy_percent": {"Te": 86, "Pd": 14}}, {"branches": 3, "range_cm-1": [163, 182], "kinetic_energy_percent": {"Pd": 72, "Te": 28}}], "zero_point_energy_meV_per_atom": 21.9, "vibrational_free_energy_meV_per_atom": {"50 K": 21, "100 K": 15, "200 K": -12, "298 K": -50, "600 K": -211, "1000 K": -484}, "vibrational_entropy_J_per_K_mol_atoms": {"50 K": 6.4, "100 K": 17.3, "200 K": 32.3, "298 K": 41.8, "600 K": 59.0, "1000 K": 71.7}, "isochoric_heat_capacity_J_per_K_mol_atoms": {"50 K": 11.3, "100 K": 19.4, "200 K": 23.3, "298 K": 24.2, "600 K": 24.8, "1000 K": 24.9}, "isochoric_specific_heat_at_298_K_J_per_g_K": 0.201, "mean_on_site_force_constant_N_per_m": {"Pd": 146, "Te": 92}, "rms_displacement_along_one_axis_at_298_K_Å": null, "rms_displacement_along_one_axis_at_0_K_Å": null, "rms_displacement_by_axis_at_298_K_Å": null}, "measured": ["Measured: Debye temperature 202 K (trigonal CdI2 type, single crystal, calorimetric, thermal relaxation calorimetry).", "Measured: Debye temperature 212 K (layered transition metal dichalcogenide, single crystal, calorimetric, relaxation calorimetry).", "Measured: heat capacity 76.6 J/(mol K) (merenskyite, 298.15 K).", "Measured: heat capacity 76.74 J/(mol K) (300.74 K).", "Measured: standard entropy 126.6 J/(mol K) (merenskyite, 298.15 K).", "Measured: standard entropy 30.25 cal/(mol K) (CdI2 type, 298.15 K, heat capacity calorimetry).", "Measured: standard entropy 30.25 cal/(mol K) (298 K)."], "ground_state": {"method": "r²SCAN+rVV10", "program": "dft", "energy_above_hull_meV_per_atom": 0, "magnetic_order": "none"}, "notes_on_the_results": {"notes": ["No mode is imaginary at the wavevectors that were calculated. Between them the interpolation dips to 6i cm⁻¹ in a few modes, which is probably its own error.", "The zone's boundary is listed only where a wave doubles the cell. The softest mode there has 69% of its kinetic energy on Te and 31% on Pd, and moves the atoms mostly perpendicular to c.", "The displacements are unsettled and may be far off, and the sums at 50 to 200 K are less sure than the rest, since they rest on the longest waves, which the interpolation makes too soft.", "The dispersion's lines are in the reciprocal axes of the conventional cell, and run from Γ up to the wave that doubles the primitive cell. A point with * is interpolated, which is least sure for the lowest branches, and can make a real mode imaginary. On a superlattice under 10 Å across, a low mode with * can be off by half or more, as one was in our test of HfVGe. Here the interpolation may well make the lowest modes too soft."]}, "run_times": {"this_property": ["r²SCAN+rVV10 single point (3 atoms, 2,304 k-points): 12 s on 4 vCPUs (AMD EPYC).", "r²SCAN+rVV10 single point, 15 runs: from 22 s (3 atoms, 2,304 k-points) to 85 s (6 atoms, 1,152 k-points) on 16 vCPUs, summing to 11 min.", "phonopy, phonon spectrum and thermal properties from given force constants (3 atoms): 2 s on 4 vCPUs (AMD EPYC).", "phonopy, phonon density of states from given force constants (3 atoms): 2 s on 4 vCPUs (AMD EPYC).", "phonopy, phonon dispersion from given force constants (3 atoms): 2 s on 4 vCPUs (AMD EPYC).", "Together these used 3.0 vCPU-hours."]}}